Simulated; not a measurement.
{"material": "amorphous Al₄₈Si₃₈Hf₁₄ oxide", "family": "optical oxide films and glasses", "design": {"base": "Al", "second": "Si", "second_percent": 38, "third": "Hf", "third_percent": 14, "fourth": null, "fourth_percent": 0}, "nominal_atomic_percent": {"Al": 17.39, "Hf": 5.07, "O": 63.77, "Si": 13.77}, "method": "One cell of this glass, which learned potentials quenched from the melt and DFT then relaxed. One cell's values scatter about the glass's. Springs kept the hot anions from pairing. So fast a quench leaves more disorder than a real glass has, and the composition may really crystallise or unmix. VASP then calculated the cells in r²SCAN+rVV10 at one k-point, without spin. A cell counts as relaxed if no force is over 0.15 eV/Å. A learned potential proposes how the ions follow a strain or a field, and directions in which it slides are pinned. That can leave one cell's modulus a fifth too high. The moduli are Voigt's averages, an upper bound. Neighbours are counted within 1.32 times the cation's usual distance to its three nearest anions, and their means are over the cations. The mean bond length averages each kind of bond's median. The formation energy is from the elements' crystals and molecules, whose runs had their own cutoff and k-meshes, with no correction. The electrons' responses are plain r²SCAN's. The spectrum is of independent electrons on a finer mesh, with the empty bands raised by HSE06's shift. Tauc's line is fitted where α is 30,000 to 200,000 per cm, and no gap is given where it ends well below the cells' lowest transitions. The index is at 633 nm, from ε∞ in a finite field, with that spectrum's dispersion.", "check_against_measurements": {"summary": "Against measurements on dense films and bulk glasses of oxides and oxynitrides, this method's mean error, and its root-mean-square error in a change, were: density 1% low and 5% (45 cases); Young's modulus 18% low and 21% (29 cases); index 1% high and 3% (34 cases); dielectric constant κ 3% low and 37% (76 cases); Tauc gap 13% low and 23% (31 cases, and 1 with no value). Over amorphous materials of all sorts, they were 1% high and 2% for 50 bond lengths, and 1% high and 13% for 53 coordination numbers. No formation energy or thermal conductivity was compared.", "properties": {"density": {"bar": "met", "least_change_taken_as_resolved": "12%"}, "Young's modulus": {"bar": "missed, with an error in a change of 21% (23% among films), against a bar of 11% and 64% for predicting no change", "least_change_taken_as_resolved": "26%"}, "refractive index": {"bar": "missed, with an error in a change of 4.1% among films, against a bar of 3.5% and 19% for predicting no change", "least_change_taken_as_resolved": "7%"}, "dielectric constant κ": {"bar": "missed, with an error in a change of 37% (45% among films), against a bar of 15% and 90% for predicting no change", "least_change_taken_as_resolved": "57%"}, "Tauc gap": {"bar": "missed, with an error in a change of 23%, against a bar of 9% and 39% for predicting no change", "least_change_taken_as_resolved": "26%"}, "mean bond length": {"bar": "missed, with an error in a change of 2.7% among films, against a bar of 2% and 22% for predicting no change", "least_change_taken_as_resolved": "4%"}, "mean coordination number": {"bar": "missed, with an error in a change of 13% (15% among films), against a bar of 10% and 69% for predicting no change", "least_change_taken_as_resolved": "17%"}}}, "atoms_in_the_cell": {"Al": 18, "Hf": 5, "O": 65, "Si": 14}, "density_g_per_cm3": 3.679, "youngs_modulus_gpa": 114.093, "mean_coordination": 4.432, "mean_bond_length_angstrom": 1.787, "formation_energy_ev_per_atom": -3.172, "static_dielectric_constant": 7.714, "refractive_index": 1.648, "tauc_gap_ev": 6.384, "bulk_modulus_gpa": 79.781, "shear_modulus_gpa": 45.216, "electronic_dielectric_constant": 2.675, "hse06_gap_between_levels_at_gamma_ev": 6.105, "failures": [], "structure_from_the_learned_potential": {"cubic_cell_side_angstrom": 10.838, "positions_angstrom": {"Al": [[7.413, 0.269, 10.172], [9.595, 9.641, 5.778], [6.316, 1.988, 8.227], [9.74, 4.627, 4.975], [4.338, 8.915, 5.758], [4.91, 10.274, 8.173], [4.35, 4.271, 9.271], [6.088, 8.762, 3.416], [0.049, 7.54, 3.993], [0.681, 6.496, 1.192], [3.235, 2.149, 7.361], [2.228, 2.024, 4.898], [7.045, 10.657, 5.744], [8.807, 1.769, 6.173], [4.063, 5.605, 6.356], [9.453, 5.387, 7.666], [1.2, 0.373, 0.018], [7.806, 3.081, 3.69]], "Hf": [[7.77, 7.239, 6.132], [2.451, 9.446, 3.703], [1.731, 10.252, 7.537], [2.012, 5.274, 4.074], [9.043, 8.862, 8.683]], "O": [[2.333, 3.654, 7.885], [5.057, 9.619, 0.065], [4.435, 8.951, 4.021], [0.845, 5.945, 8.505], [7.342, 5.837, 1.253], [6.747, 10.425, 3.808], [1.676, 7.018, 10.73], [5.851, 4.545, 10.157], [10.012, 2.386, 10.036], [3.99, 4.946, 4.499], [0.089, 10.24, 0.918], [2.558, 0.97, 3.504], [10.518, 8.161, 9.696], [2.033, 5.44, 1.978], [3.38, 3.257, 2.234], [8.828, 0.271, 5.273], [1.876, 8.427, 8.334], [8.805, 4.515, 8.988], [6.127, 0.361, 8.941], [5.444, 4.487, 6.357], [7.496, 2.245, 9.525], [1.393, 3.464, 4.412], [3.507, 0.45, 7.973], [6.115, 3.179, 4.068], [1.844, 7.504, 4.039], [3.15, 4.228, 10.556], [2.649, 10.392, 10.377], [7.079, 1.49, 6.656], [8.978, 3.044, 5.056], [9.596, 8.062, 5.04], [7.174, 0.291, 1.035], [8.009, 9.304, 6.728], [4.603, 8.638, 8.56], [2.686, 9.574, 5.818], [4.684, 5.466, 1.493], [0.387, 9.728, 3.67], [9.229, 7.125, 7.739], [10.836, 5.769, 4.188], [4.49, 7.31, 6.416], [8.898, 9.855, 2.536], [2.989, 9.309, 1.845], [1.61, 1.685, 1.072], [8.546, 5.407, 6.041], [5.463, 10.094, 6.42], [4.729, 2.778, 8.317], [8.219, 1.63, 2.929], [6.702, 7.7, 4.613], [10.708, 7.847, 2.187], [10.574, 9.778, 7.209], [10.752, 4.533, 6.711], [5.762, 7.107, 10.49], [2.268, 5.607, 6.226], [8.383, 3.617, 0.728], [10.086, 5.551, 1.103], [1.792, 1.319, 6.427], [9.87, 1.867, 7.477], [4.091, 0.8, 1.406], [6.632, 7.034, 7.781], [8.995, 0.078, 9.28], [7.474, 9.107, 10.105], [0.728, 0.58, 9.131], [4.215, 5.817, 8.288], [3.882, 2.522, 5.573], [6.503, 8.417, 1.804], [8.64, 4.569, 3.166]], "Si": [[6.248, 8.55, 0.243], [2.89, 1.712, 2.016], [1.376, 4.859, 7.389], [7.748, 0.181, 2.533], [10.104, 1.246, 8.903], [3.715, 10.199, 0.702], [10.427, 9.515, 2.217], [8.682, 4.969, 1.57], [4.977, 3.689, 5.037], [8.655, 3.304, 10.019], [5.076, 7.217, 8.058], [1.085, 7.414, 9.3], [3.323, 4.595, 1.255], [5.943, 5.671, 0.449]]}}, "structure_relaxed_by_dft": {"cubic_cell_side_angstrom": 10.826, "positions_angstrom": {"Al": [[7.409, 0.275, 10.157], [9.587, 9.632, 5.777], [6.31, 1.988, 8.216], [9.755, 4.61, 4.984], [4.333, 8.897, 5.755], [4.907, 10.26, 8.167], [4.339, 4.253, 9.265], [6.074, 8.747, 3.41], [0.05, 7.541, 4.002], [0.69, 6.492, 1.195], [3.227, 2.138, 7.354], [2.212, 2.028, 4.891], [7.034, 10.642, 5.735], [8.789, 1.768, 6.157], [4.072, 5.591, 6.351], [9.455, 5.391, 7.656], [1.19, 0.373, 0.013], [7.811, 3.084, 3.673]], "Hf": [[7.77, 7.227, 6.116], [2.446, 9.446, 3.713], [1.726, 10.238, 7.544], [2.013, 5.287, 4.082], [9.027, 8.85, 8.669]], "O": [[2.334, 3.644, 7.882], [5.044, 9.609, 0.054], [4.427, 8.939, 4.016], [0.838, 5.938, 8.503], [7.335, 5.846, 1.238], [6.732, 10.414, 3.802], [1.688, 7.017, 10.725], [5.837, 4.525, 10.156], [10.003, 2.394, 10.026], [3.995, 4.945, 4.496], [0.084, 10.238, 0.926], [2.542, 0.964, 3.5], [10.506, 8.16, 9.691], [2.028, 5.436, 1.981], [3.377, 3.254, 2.243], [8.813, 0.267, 5.267], [1.884, 8.407, 8.317], [8.796, 4.525, 8.98], [6.129, 0.36, 8.924], [5.452, 4.468, 6.351], [7.49, 2.244, 9.511], [1.376, 3.474, 4.422], [3.505, 0.448, 7.973], [6.117, 3.167, 4.05], [1.845, 7.493, 4.037], [3.139, 4.221, 10.549], [2.63, 10.365, 10.358], [7.064, 1.494, 6.641], [8.973, 3.04, 5.041], [9.577, 8.05, 5.047], [7.163, 0.294, 1.03], [7.999, 9.297, 6.725], [4.592, 8.627, 8.544], [2.686, 9.563, 5.821], [4.675, 5.468, 1.499], [0.372, 9.702, 3.685], [9.244, 7.128, 7.709], [10.825, 5.771, 4.201], [4.506, 7.292, 6.408], [8.875, 9.827, 2.534], [2.976, 9.309, 1.851], [1.608, 1.685, 1.062], [8.544, 5.392, 6.036], [5.459, 10.076, 6.416], [4.722, 2.767, 8.308], [8.225, 1.627, 2.923], [6.697, 7.687, 4.598], [10.704, 7.836, 2.188], [10.564, 9.771, 7.205], [10.748, 4.525, 6.702], [5.741, 7.097, 10.466], [2.275, 5.606, 6.23], [8.369, 3.619, 0.729], [10.076, 5.559, 1.088], [1.787, 1.309, 6.418], [9.853, 1.866, 7.46], [4.085, 0.804, 1.391], [6.645, 7.034, 7.786], [8.989, 0.08, 9.274], [7.463, 9.1, 10.092], [0.729, 0.587, 9.115], [4.224, 5.797, 8.279], [3.869, 2.522, 5.559], [6.484, 8.404, 1.798], [8.634, 4.575, 3.157]], "Si": [[6.236, 8.54, 0.235], [2.883, 1.709, 2.015], [1.38, 4.855, 7.388], [7.737, 0.182, 2.53], [10.091, 1.252, 8.89], [3.702, 10.185, 0.695], [10.408, 9.5, 2.217], [8.675, 4.977, 1.564], [4.978, 3.678, 5.023], [8.643, 3.312, 10.007], [5.082, 7.202, 8.058], [1.087, 7.409, 9.294], [3.312, 4.592, 1.261], [5.93, 5.666, 0.448]]}}, "run_times": ["melt and quench on the learned potential PET-MAD-S 1.6 (with VASP's single points, to correct its pressure), 6 runs (97 to 102 atoms): 6,013 to 6,856 s each on 4 vCPUs (AMD EPYC, Intel Xeon).", "r²SCAN+rVV10 relaxation in VASP, 6 runs (97 to 102 atoms): 296 to 673 s each on 16 vCPUs (AMD EPYC).", "r²SCAN response to a field in VASP, 4 runs (97 to 102 atoms): 467 to 1,980 s each on 16 vCPUs (AMD EPYC, Intel Xeon).", "r²SCAN+rVV10 force constants in VASP, 4 runs (97 to 102 atoms): 473 to 742 s each on 16 vCPUs (AMD EPYC).", "r²SCAN+rVV10 elastic constants in VASP, 6 runs (97 to 102 atoms): 799 to 1,421 s each on 16 vCPUs (AMD EPYC, Intel Xeon).", "HSE06 levels in VASP, 4 runs (97 to 102 atoms): 119 to 290 s each on 16 vCPUs (AMD EPYC).", "r²SCAN optical spectrum in VASP, 4 runs (97 to 102 atoms): 565 to 757 s each on 16 vCPUs (AMD EPYC)."]}